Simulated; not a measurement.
{"formula": "Tl6SI4", "space_group": "P4/mnc", "property": "lattice thermal conductivity", "of": {"temperature_K": 300}, "method": {"name": "the phonons' Boltzmann equation with three-phonon, four-phonon and isotope scattering, and wave-like tunnelling between branches, on forces from r²SCAN+rVV10", "program": "The DFT code, phono3py 4.13 and FourPhonon 1.3, with our own scripts for the force constants", "known_error": "In our tests near 300 K, some in PBEsol, crystals that were too anharmonic for this method or had imaginary modes came out at 0.3 to 4 times the measured value."}, "notes": ["An element's sites are numbered in the order in which the structure lists them.", "Wavevectors q are in the reciprocal axes of the conventional cell.", "The vibrations are calculated without spin–orbit coupling, which can shift them with such heavy atoms.", "The remaining notes are on the crystal's structure and ground state.", "Without spin–orbit coupling, the gap in r²SCAN+rVV10 of a halide of Tl or Pb is typically about 10% too narrow.", "With spin–orbit coupling a gap in r²SCAN+rVV10 is usually too narrow, so it needn't be nearer the real one than the gap without."], "caution": "Some of these results are doubtful; see the notes after them.", "structure": {"cell": {"a": 9.123, "c": 9.635}, "sites": [["Tl", "4e", 0, 0, 0.2999], ["Tl", "8h", 0.1086, 0.3106, 0], ["S", "2a", 0, 0, 0], ["I", "8g", 0.1623, 0.6623, 0.25]], "relaxed_in": "r²SCAN+rVV10", "starting_structure": "a measured one from the Crystallography Open Database"}, "values": {"conductivity_W_per_m_K": null}, "ground_state": {"method": "r²SCAN+rVV10", "program": "dft", "energy_above_hull_meV_per_atom": 0, "magnetic_order": "none"}, "notes_on_the_results": {"notes": ["The conductivity isn't settled, since in displacements as large as thermal motion's at 300 K the cubic forces are 31.5% of the harmonic ones, and we trust force constants of the lattice at rest only up to 30%. Its phonons' widths are on average 7.2% of their frequencies. The fitted force constants give no imaginary phonon.", "The solution itself came to 0.30 W/(m K), as a mean over directions. That and the figures below may be far off, and count as no values. In our tests, crystals that were too anharmonic mostly came out at 0.4 to 0.9 times their measured conductivities, but CuI at 4 times. The force constants were fitted to the forces in 62 randomly displaced supercells, with Born charges found by perturbation theory with r²SCAN.", "By direction, the solution came to 0.31 W/(m K) in the plane of a and b, and 0.30 along c.", "The heat capacity is 1.12 MJ/(m³ K). In displacements as large as classical thermal motion's, the cubic forces are 32% of the harmonic ones. The strongest bonds set that figure, which says little of a loosely held atom. Over all the modes, most of which carry little heat, the phonons' widths are on average 7.2% of their frequencies. Four-phonon collisions make 19% of the scattering of those that carry the heat.", "Half of the heat is carried by phonons below 19 cm⁻¹, and nine tenths below 170, in a spectrum that reaches 211 and whose widest gap runs from 93 to 159. Half is carried by free paths of over 3.4 nm, in modes that hold 3.2% of the heat capacity. Half is carried by phonons that are faster than 0.90 km/s, and half by those that live longer than 4.1 ps. These medians follow whichever modes still carry the heat, so more scattering can raise them.", "By frequency, in steps of 20 cm⁻¹ from zero, the shares of the heat are 53, 24, 9, 3, 0, 0, 0, 0, 2 and 9%, with 1% above 200. By branch, counted from the lowest at each wavevector, the first 6 carry 14, 16, 14, 9, 5 and 4%, and the other 60 together 38%.", "These are the 8 modes with the largest shares of the heat on this mesh of 343 wavevectors, each with its number of equivalent wavevectors, its frequency, speed and lifetime, and their joint share: branch 2 at q = (1/7, 0, 0), ×4, 7 cm⁻¹, 1.2 km/s, 50 ps, 4.2%; branch 3 at q = (1/7, 0, 0), ×4, 10 cm⁻¹, 1.9 km/s, 19 ps, 4.0%; branch 2 at q = (1/7, 0, 1/7), ×8, 9 cm⁻¹, 1.1 km/s, 20 ps, 2.5%; branch 1 at q = (1/7, 0, 1/7), ×8, 8 cm⁻¹, 1.1 km/s, 22 ps, 2.4%; branch 1 at q = (1/7, 0, 0), ×4, 6 cm⁻¹, 1.2 km/s, 29 ps, 2.4%; branch 3 at q = (0, 0, 1/7), ×2, 10 cm⁻¹, 2.0 km/s, 19 ps, 2.1%; branch 4 at q = (1/7, 1/7, 0), ×4, 15 cm⁻¹, 1.8 km/s, 10 ps, 1.7%; branch 4 at q = (1/7, 1/7, 1/7), ×8, 17 cm⁻¹, 1.6 km/s, 5.4 ps, 1.3%. The modes nearest Γ also stand for the longer waves that the mesh misses, so their shares, and those of the lowest frequencies, depend on the mesh. The four-phonon rates are sampled at random, so the lifetime and share of a mode that is scattered mostly that way can be far off.", "It would be 18% higher without four-phonon scattering, the same with one isotope of each element, and the same by relaxation times. Tunnelling between modes gives 37% of it, or 0.11 W/(m K), which is left out of the shares of the heat above. Our own correction for the longest sound waves, which phono3py's mesh samples poorly, gives 6% of the conductivity. In grains of 100 nm, whose walls scatter every phonon, it is 0.29 W/(m K), or 97% as much. That includes 0.11 W/(m K) of tunnelling, which was calculated again with the walls' scattering added to the modes' widths. Of the heat in those grains, tunnelling aside, half is carried below 20 cm⁻¹ and nine tenths below 184, and the lowest three branches carry 40%. With tunnelling, the conductivity within such a grain is 0.29 W/(m K) along a, 0.29 along b and 0.28 along c. Tunnelling isn't calculated again for the mean values without four-phonon scattering and with one isotope of each element, but is held at 0.11 W/(m K).", "By the fitted force constants, the lowest optical mode at Γ is 12 cm⁻¹, with 57% of its kinetic energy on Tl (44% on Tl1 and 14% on Tl2) and 43% on I; and the lowest mode of the waves that double the cell, at M, is 10 cm⁻¹, with 55% of its kinetic energy on Tl (43% on Tl1 and 12% on Tl2) and 45% on I. Under 40 cm⁻¹ the fit can be off by tens of cm⁻¹, and can hide a weak instability. A mode can be low because its atoms are heavy, so these shares needn't show which atom is held most loosely.", "At 300 K its phonons are strongly damped. Heat then also shifts their frequencies, which is left out, and can change the value by a third or more.", "A separate calculation of its harmonic spectrum, by frozen waves, found no imaginary mode at its own wavevectors.", "The remaining notes are on the crystal's structure and ground state.", "The ground state's band edges weren't searched for again with spin–orbit coupling, so its gap with that may be too wide."]}, "run_times": {"this_property": ["Drawing of randomly displaced supercells: 2 s on 4 vCPUs (AMD EPYC).", "r²SCAN+rVV10 single point, 66 runs: from 12 s (66 atoms, 4 k-points) to 92 s (110 atoms, 2×2×2 k-mesh) on 16 vCPUs (AMD EPYC), summing to 35 min.", "r²SCAN DFPT permittivity and Born charges with their ground state (22 atoms, 3×3×3 k-mesh, 4×4×4 k-mesh for the density and further k-points of its own for the field's response): 6.7 min on 16 vCPUs (Intel Xeon).", "phono3py and FourPhonon, phonon Boltzmann transport with three-phonon scattering and randomly sampled four-phonon processes, after a fit of force constants to given forces (22 atoms, 343 three-phonon q-points): 3.5 min on 16 vCPUs (AMD EPYC).", "Together these used 12 vCPU-hours."]}}